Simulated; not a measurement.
{"defect": "interstitial C", "place": "0.2 Å into the amorphous InGa₃Zn₂O₈ from interface 2, amorphous InGa₃Zn₂O₈ over amorphous HfO₂", "stack": "amorphous HfO₂ on amorphous InGa₃Zn₂O₈", "series": ["an interstitial at one place by the interface (at atom O125) in a stack of amorphous HfO₂ on amorphous InGa₃Zn₂O₈, by its element"], "model": "The clean cell has 260 atoms and is 11.0 × 11.0 Å in the plane. It repeats 14 Å of amorphous InGa₃Zn₂O₈ and 12 Å of amorphous HfO₂, with no vacuum. The periodic stack has 14 Å of amorphous InGa₃Zn₂O₈ and 12 Å of amorphous HfO₂, with two abrupt interfaces and no hydrogen. Both glasses were melted and quenched together, with walls to keep their cations from mixing, on the learned potential NEP89, and then annealed on the learned potential PET-MAD, while a restraint kept the layers from polarising along the normal. This one was chosen from 8 that r²SCAN relaxed, by their energies, gaps, built-in fields and odd coordinations. It was quenched as InGaZnO₄, and Ga then replaced half of the In, evenly in depth and on the sites with fewer neighbours. r²SCAN aged it by keeping whichever of 601 local disturbances lowered it, and relaxed its atoms and its period at a fixed area. The glass rearranged on that replacement, with atoms moving by up to 2.3 Å, so a site may have other neighbours than in the InGaZnO₄ stack. It is one model of many possible local structures.", "method": "Plane-wave PAW DFT in our DFT code, with waves that fade out about a cutoff of 510 eV and end at 561, the one k-point (¼, ¼, ¼) and 0.01 eV of Gaussian smearing. The meta-GGA r²SCAN and the screened hybrid HSE06 each relaxed all the atoms, at a fixed lattice. The learned potential PET-MAD, which knows no charge, relaxed 155 starts near this site and proposed 32 forms. Rough neutral single points, and then the relaxed states' orbitals, suggested which charges could be stable with the Fermi level between about -0.2 and 4.4 eV on HSE06's scale below. No charge past ±4 was tried, nor past ±2 in a cell that differs from the clean one only by an O atom or an added H. r²SCAN relaxed the likeliest forms, and some that were built by rule, with the charge +4, +3, +2, +1, 0 or −1. In each charge that it held, it also relaxed any new form among the lowest two that another learned potential found from those forms and 32 or more distortions. That search had two rounds, whose starts and forms are counted together, repeats included. The second had more and other distortions, and handed up to twice as many forms to r²SCAN. HSE06 relaxed the lowest of them and further starts, with the charge +4, +3, +2, +1 or 0. Each charge's lowest state was then solved again, in every functional, with a free spin and a search for lower electronic states. A charge counts only if it stays at the defect. Its periodic images are removed by this study's own solution of Komsa and Pasquarello's model, with a Gaussian charge and a fitted dipole between layers of calculated permittivity, lined up at the far atoms. As a check, HSE06 relaxed each state again in a cell of twice the area, without that search. A layer's band edges are calculated apart, in the same functional on a k-mesh, and lined up by the potential at its inner atoms. They are the bulk material's, and lack a thin layer's confinement, though a monolayer's are those of the lone sheet. A crystal's have r²SCAN's shift from spin–orbit coupling, which nothing else has, and a glass's lie in the tails of its bands. No energy has vibrations or temperature.", "known_errors": "Against 10 measured levels of dangling bonds at Si and SiC under SiO₂, HSE06 was 0.58 eV off on average (28% of the gap). That failed our check, as it did no better between like cases than predicting no change. On Si its +1/0 levels were on average 0.31 eV too low (28%), and its 0/−1 levels 0.13 eV too high (12%). On SiC those of a C adatom over a second-layer C, which may not be the measured centre, were 2.01 eV too high (62%). Against 46 measured levels of main-group defects in bulk crystals, placed in the middle of such stacks' channels, HSE06 gave a value for 43, and was 0.13 eV off on average (7% of the gap). That missed our marks, but beat predicting no change between like cases. Against 24 measured levels of transition metals placed likewise, HSE06 was 0.18 eV off on average (13% of the gap). That passed our check. Against 9 measured levels in insulators, which are less surely assigned, HSE06 gave a value for 7, and was 0.54 eV off on average (8% of the insulator's calculated gap), mostly too low. That missed our marks, but beat predicting no change between like cases. Against 36 measured valence offsets at insulators, HSE06 was 0.73 eV off on average (36% of their size), mostly too low. That missed our marks, but beat predicting no change between like cases. HSE06's isotropic hyperfine couplings were a median of 22% from 9 measured ones. That missed our marks, but beat predicting no change between like cases. A 4×4 k-mesh moved r²SCAN's formation energies of seven defects by up to 0.03 eV (about 1%) in a stack on Si that is 12 Å wide, and a Si vacancy's by 0.18 eV (about 5%) in one of 11 Å. The search for forms had one round unless the method says two, and it can miss a lower one, above all in a glass. After one round, a harder search put some charge over 0.1 eV lower in r²SCAN in 18 of 70 random defects, by 0.55 eV on average (19% of those formation energies) and up to 1.3. After two, a third round did so in 8 of 50 others, by 0.47 eV on average (23% of those formation energies) and up to 1.0. A state with fewer than two unpaired electrons had our DFT code's light search for lower electronic states, and its standard one lowered none of 180 such states. In 139 defects, VASP's r²SCAN levels on the same structures differed by 0.02 eV on average (0.8% of the first layer's HSE06 gap).", "notes": ["In HSE06 these atoms have left their sites in the clean stack, by up to 3.0 Å: in charge +4, O230; in charge +3 and +2, O125 and O230. The energies and levels of such a charge include that rearrangement.", "In charge +2 the atoms ended in different forms in HSE06 and r²SCAN, so part of their difference is one of structure.", "In HSE06's charge +4, +3 and +2 the added atom has pushed one of the stack's own over 2 Å away. The place given is the added atom's, and the trap may lie several Å from it.", "A cell of twice the area moves HSE06's energy of charge +3 by +0.49 eV and +2 by +0.55 eV, so the values aren't converged to better than that.", "In HSE06's charge +4 the atoms that have moved or rebonded reach nearly or right across the cell, so that form may need its own periodic images. ", "A level within about 1 eV of an edge of amorphous InGa₃Zn₂O₈ may be that of a carrier which the glass traps by itself, beside the defect.", "In charge +4 it lies 0.9 Å into the amorphous HfO₂ from interface 2, amorphous InGa₃Zn₂O₈ over amorphous HfO₂.", "In HSE06 the valence band of amorphous HfO₂ reaches into the gap of amorphous InGa₃Zn₂O₈, to 0.07 eV, so a level or a Fermi level under that lies in that band.", "At a level outside the gap of amorphous InGa₃Zn₂O₈, one of the two charges would in time give its carrier to those bands. It stays at the defect here, since this thin cell's gap is wider or its own atoms hold it."], "conventions": "Edges, levels and orbitals count from each functional's own valence edge of amorphous InGa₃Zn₂O₈, where that layer comes nearest to the defect. A formation energy has the Fermi level there, and exchanges atoms with graphite. A solid element has its r²SCAN structure, a dense k-mesh, and no spin unless it's Cr, Mn, Fe, Co or Ni. Atoms keep their numbers in the clean stack. The near atoms' places count from the defect's centre, with z across the layers. Each is at its periodic image nearest that, so a bond may cross the cell's edge. An IAO charge is an atom's charge in our DFT code's intrinsic atomic orbitals. A distortion includes any shift of whole layers against each other, which so small a cell can exaggerate.", "band_edges_eV": {"HSE06": {"amorphous InGa₃Zn₂O₈": {"valence": 0.0, "conduction": 2.86}, "amorphous HfO₂": {"valence": 0.07, "conduction": 5.62}}, "HISS": {"amorphous InGa₃Zn₂O₈": {"valence": 0.0, "conduction": 3.81}, "amorphous HfO₂": {"valence": 0.14, "conduction": 6.5}}, "TASK": {"amorphous InGa₃Zn₂O₈": {"valence": 0.0, "conduction": 2.71}, "amorphous HfO₂": {"valence": -0.09, "conduction": 5.23}}, "r²SCAN": {"amorphous InGa₃Zn₂O₈": {"valence": 0.0, "conduction": 1.71}, "amorphous HfO₂": {"valence": -0.07, "conduction": 4.37}}}, "lowest held charges as the Fermi level rises through the gap of amorphous InGa₃Zn₂O₈": {"HSE06": ["+4", "+2"], "HISS": ["+4", "+2"], "TASK": ["+4", "+2"], "r²SCAN": ["+4", "+2"]}, "charge_transition_levels": [{"charges": "+4/+3", "eV": {"HSE06": 3.23, "HISS": 3.82, "TASK": 2.65, "r²SCAN": 2.3}, "against amorphous InGa₃Zn₂O₈": {"over the conduction edge": ["HSE06", "HISS", "r²SCAN"], "in the gap": ["TASK"]}, "in_HSE06": {"both_charges_can_be_the_lowest": false, "mass_weighted_distortion_angstrom_root_u": 23.8, "note": "The two charges differ in their bonds, so the distortion and any relaxation energy include that rebonding, which may have a barrier.", "from the edges of amorphous InGa₃Zn₂O₈, eV": {"over_valence": 3.23, "under_conduction": -0.37}, "from the edges of amorphous HfO₂, eV": {"over_valence": 3.16, "under_conduction": 2.39}, "at the fixed atoms of charge +3": {"vertical_level_eV": 0.65, "relaxation_energy_eV": 2.58}}}, {"charges": "+4/+2", "eV": {"HSE06": 2.51, "HISS": 3.06, "TASK": 1.89, "r²SCAN": 1.6}, "against amorphous InGa₃Zn₂O₈": {"in the gap": ["HSE06", "HISS", "TASK", "r²SCAN"]}, "in_HSE06": {"both_charges_can_be_the_lowest": true, "mass_weighted_distortion_angstrom_root_u": 24.1, "note": "The two charges differ in their bonds, so the distortion and any relaxation energy include that rebonding, which may have a barrier.", "from the edges of amorphous InGa₃Zn₂O₈, eV": {"over_valence": 2.51, "under_conduction": 0.35}, "from the edges of amorphous HfO₂, eV": {"over_valence": 2.44, "under_conduction": 3.11}}}, {"charges": "+3/+2", "eV": {"HSE06": 1.8, "HISS": 2.3, "TASK": 1.12, "r²SCAN": 0.89}, "against amorphous InGa₃Zn₂O₈": {"in the gap": ["HSE06", "HISS", "TASK", "r²SCAN"]}, "in_HSE06": {"both_charges_can_be_the_lowest": false, "mass_weighted_distortion_angstrom_root_u": 3.7, "from the edges of amorphous InGa₃Zn₂O₈, eV": {"over_valence": 1.8, "under_conduction": 1.06}, "from the edges of amorphous HfO₂, eV": {"over_valence": 1.73, "under_conduction": 3.83}, "at the fixed atoms of charge +3": {"vertical_level_eV": 3.16, "relaxation_energy_eV": 1.36}, "at the fixed atoms of charge +2": {"vertical_level_eV": 0.35, "relaxation_energy_eV": 1.45}, "eV in a cell of twice the area": 1.86}}, {"charges": "+2/+1", "eV": {"HSE06": 4.34, "HISS": 5.02, "TASK": 3.14, "r²SCAN": 3.15}, "against amorphous InGa₃Zn₂O₈": {"over the conduction edge": ["HSE06", "HISS", "TASK", "r²SCAN"]}, "in_HSE06": {"both_charges_can_be_the_lowest": false, "mass_weighted_distortion_angstrom_root_u": 36.8, "note": "The two charges differ in their bonds, so the distortion and any relaxation energy include that rebonding, which may have a barrier.", "from the edges of amorphous InGa₃Zn₂O₈, eV": {"over_valence": 4.34, "under_conduction": -1.48}, "from the edges of amorphous HfO₂, eV": {"over_valence": 4.27, "under_conduction": 1.29}, "at the fixed atoms of charge +1": {"vertical_level_eV": 1.18, "relaxation_energy_eV": 3.16}, "eV in a cell of twice the area": 3.76}}, {"charges": "+2/0", "eV": {"HSE06": 3.68, "HISS": 4.3, "TASK": 2.77, "r²SCAN": 2.66}, "against amorphous InGa₃Zn₂O₈": {"over the conduction edge": ["HSE06", "HISS", "TASK", "r²SCAN"]}, "in_HSE06": {"both_charges_can_be_the_lowest": true, "mass_weighted_distortion_angstrom_root_u": 35.7, "note": "The two charges differ in their bonds, so the distortion and any relaxation energy include that rebonding, which may have a barrier.", "from the edges of amorphous InGa₃Zn₂O₈, eV": {"over_valence": 3.68, "under_conduction": -0.82}, "from the edges of amorphous HfO₂, eV": {"over_valence": 3.61, "under_conduction": 1.94}, "eV in a cell of twice the area": 3.38}}, {"charges": "+1/0", "eV": {"HSE06": 3.03, "HISS": 3.57, "TASK": 2.39, "r²SCAN": 2.17}, "against amorphous InGa₃Zn₂O₈": {"over the conduction edge": ["HSE06", "r²SCAN"], "in the gap": ["HISS", "TASK"]}, "in_HSE06": {"both_charges_can_be_the_lowest": false, "mass_weighted_distortion_angstrom_root_u": 6.1, "from the edges of amorphous InGa₃Zn₂O₈, eV": {"over_valence": 3.03, "under_conduction": -0.17}, "from the edges of amorphous HfO₂, eV": {"over_valence": 2.96, "under_conduction": 2.6}, "at the fixed atoms of charge 0": {"vertical_level_eV": 1.65, "relaxation_energy_eV": 1.38}, "eV in a cell of twice the area": 2.99}}], "U = E(q+1) + E(q−1) − 2E(q), in eV, by q": {"+3": {"HSE06": -1.43, "HISS": -1.52, "TASK": -1.53, "r²SCAN": -1.41}, "+2": {"HSE06": 2.54, "HISS": 2.72, "TASK": 2.02, "r²SCAN": 2.26}, "+1": {"HSE06": -1.31, "HISS": -1.45, "TASK": -0.75, "r²SCAN": -0.98}}, "charge_states": [{"charge": "+4", "formation_energy_eV": {"HSE06": -8.68, "HISS": -10.99, "r²SCAN": -4.73}, "in_HSE06": {"net_spin_moment_mu_B": 0, "atoms": [{"atom": "C261", "bonds_angstrom": {"O125": 1.237, "O106": 1.256, "O192": 1.335}, "bond_angles_degrees": [115.5, 117.3, 127.1], "iao_charge": 0.73}, {"atom": "Ga6", "bonds_angstrom": {"O118": 1.862, "O234": 1.911, "O203": 1.942, "O75": 1.97, "O240": 2.146}, "iao_charge": 1.1, "iao_charge_in_the_clean_stack": 1.07}, {"atom": "O93", "bonds_angstrom": {"In24": 2.104, "In32": 2.107, "In37": 2.11}, "bond_angles_degrees": [99.6, 100.8, 132.5], "iao_charge": -0.86, "iao_charge_in_the_clean_stack": -0.83}, {"atom": "Ga13", "bonds_angstrom": {"O102": 1.878, "O110": 1.92, "O206": 1.926, "O222": 1.977, "O107": 2.088}, "iao_charge": 1.02, "iao_charge_in_the_clean_stack": 1.02}, {"atom": "O231", "bonds_angstrom": {"Zn44": 1.939, "In32": 2.124, "In24": 2.225}, "bond_angles_degrees": [96.4, 107.2, 129.0], "iao_charge": -0.98, "iao_charge_in_the_clean_stack": -0.94}, {"atom": "Ga14", "bonds_angstrom": {"O188": 1.849, "O185": 1.869, "O236": 1.996, "O121": 2.027, "O124": 2.035}, "iao_charge": 1.09, "iao_charge_in_the_clean_stack": 1.1}, {"atom": "O115", "bonds_angstrom": {"Ga4": 1.827, "Ga30": 1.895, "In34": 2.122}, "bond_angles_degrees": [113.4, 113.7, 129.2], "iao_charge": -0.8, "iao_charge_in_the_clean_stack": -0.78}, {"atom": "In32", "bonds_angstrom": {"O70": 2.098, "O93": 2.107, "O231": 2.124, "O233": 2.231, "O75": 2.334, "O192": 2.445}, "iao_charge": 1.22, "iao_charge_in_the_clean_stack": 1.19}], "new_bonds_angstrom": {"Ga14–O121": 2.03, "In32–O233": 2.23, "In39–O230": 2.12, "Zn49–O215": 2.12, "Zn52–O124": 2.06, "Zn52–O220": 2.08, "Zn54–O96": 2.11, "O106–Hf162": 2.68, "O106–C261": 1.26, "O120–Hf142": 2.43, "O125–Hf151": 2.2, "O125–C261": 1.24, "Hf151–O205": 2.07, "Hf154–O214": 2.66, "Hf155–O244": 2.17, "Hf162–O230": 2.05, "O192–C261": 1.34}, "broken_bonds_angstrom": {"Ga6–O93": 2.69, "Ga13–O231": 2.5, "Ga14–O115": 2.93, "In32–O230": 3.97, "In39–O125": 3.56, "Zn44–O230": 5.49, "Zn49–O98": 3.25, "Zn50–O125": 4.44, "Zn52–O96": 3.0, "Zn54–O103": 3.02, "O67–Hf145": 3.29, "O106–Hf142": 3.37, "O106–Hf151": 3.43, "O109–Hf147": 2.94, "O125–Hf155": 3.84, "O125–Hf162": 4.33, "Hf151–O192": 3.85, "Hf154–O200": 3.02, "Hf155–O230": 3.63, "Hf175–O205": 2.87}, "largest_move_of_a_host_atom_angstrom": {"within 5 Å": 2.98, "beyond": 0.96}, "included_correction_for_periodic_images_eV": 0.57, "near_atoms_angstrom": {"O61": [-0.69, 0.74, 0.24], "Ga27": [-0.08, 0.64, 2.01], "O207": [0.57, -1.67, -1.24], "Hf150": [-0.27, 1.58, -1.47], "O75": [-0.38, -1.28, 1.85], "Ga31": [0.21, -2.33, 0.44], "O125": [-2.05, -1.06, -1.06], "O238": [2.71, -0.66, 0.46], "O108": [1.66, 1.1, -2.05], "O81": [1.58, 1.45, 1.97], "Hf149": [2.38, -0.72, -1.56], "O100": [-0.8, 0.28, -2.98], "In39": [-2.74, 1.73, 1.04], "O181": [-1.05, 2.33, 2.28], "O74": [0.72, 3.27, -0.75], "Hf151": [-0.94, -1.71, -2.84], "O225": [-1.94, 2.79, -0.6], "C261": [-3.27, -1.27, -1.11], "O233": [-1.34, -3.42, 0.74], "In32": [-2.62, -1.96, 1.86], "O70": [-3.19, 0.01, 2.29], "O240": [-0.3, 0.07, 3.93], "Ga6": [0.34, -1.95, 3.55], "O234": [2.12, -1.34, 3.24], "O192": [-3.78, -2.18, -0.28], "O106": [-4.09, -0.74, -1.9], "O203": [0.23, -3.76, 2.87], "O93": [-2.31, -2.11, 3.94], "In37": [-2.37, -0.07, 4.45], "O102": [-3.75, 2.92, 2.48], "O231": [-3.77, -3.71, 2.19], "O107": [-2.42, 5.18, 0.81], "O118": [0.17, -2.39, 5.35], "O222": [-2.01, 5.13, 3.36], "Ga13": [-3.71, 4.8, 2.4], "O124": [-4.47, 0.15, 4.85], "In24": [-3.57, -3.73, 4.41], "O236": [4.14, -0.44, 5.41], "Zn44": [5.36, -4.03, 1.78], "Ga4": [-2.01, 2.78, 6.68], "O110": [-5.47, 4.94, 1.63], "O206": [-4.4, 5.39, 4.1], "O115": [-3.22, 1.75, 7.58], "Ga30": [-2.57, 0.02, 8.03], "Ga14": [-5.37, -0.03, 6.67], "O185": [-4.04, -1.01, 7.55], "O188": [4.9, 1.56, 7.26], "O121": [4.51, -1.17, 7.91], "In34": [-4.78, 2.87, 8.48]}}, "higher_forms_without_the_electronic_search": {"r²SCAN": [{"eV_higher": 0.3, "net_spin_moment_mu_B": 0, "new_bonds_angstrom": {"Ga14–O121": 1.97, "Ga31–O203": 1.99, "In39–O204": 2.48, "In39–O230": 2.29, "Zn49–O215": 2.11, "Zn52–O220": 2.06, "Zn53–O99": 2.16, "Zn54–O96": 2.11, "O61–C261": 1.29, "O106–Hf162": 2.07, "O125–Hf151": 2.31, "O125–C261": 1.25, "Hf151–O205": 2.04, "Hf154–O214": 2.8, "Hf162–O230": 2.25, "Hf166–O221": 2.38, "O207–C261": 1.32}, "broken_bonds_angstrom": {"Ga6–O93": 2.76, "Ga14–O115": 2.98, "In32–O230": 3.42, "In38–O62": 2.62, "In39–O61": 3.22, "In39–O125": 3.35, "Ga40–O123": 2.96, "Zn44–O230": 4.9, "Zn49–O98": 3.37, "Zn50–O125": 4.43, "Zn52–O96": 2.83, "Zn54–O103": 3.12, "Zn59–O121": 2.61, "O99–Hf162": 3.02, "O106–Hf151": 3.22, "O125–Hf155": 3.51, "O125–Hf162": 4.19, "Hf151–O192": 3.74, "Hf160–O217": 2.86}}, {"eV_higher": 0.49, "net_spin_moment_mu_B": 0, "new_bonds_angstrom": {"Ga14–O121": 2.03, "In32–O233": 2.22, "Zn49–O215": 2.13, "Zn52–O124": 2.04, "Zn52–O220": 2.08, "Zn53–O99": 2.15, "Zn54–O96": 2.16, "O106–Hf162": 2.03, "O125–Hf151": 2.29, "O125–C261": 1.23, "Hf151–O205": 2.07, "Hf155–O244": 2.12, "Hf162–O230": 2.63, "Hf166–O221": 2.25, "O192–C261": 1.32, "O230–C261": 1.32}, "broken_bonds_angstrom": {"Ga6–O93": 2.81, "Ga13–O231": 2.55, "Ga14–O115": 2.85, "In32–O192": 2.63, "In32–O230": 3.42, "In37–O70": 2.53, "In39–O125": 3.35, "Zn44–O230": 4.59, "Zn49–O98": 3.38, "Zn50–O125": 4.09, "Zn52–O96": 2.95, "Zn54–O103": 2.95, "O99–Hf162": 3.06, "O106–Hf151": 3.71, "O125–Hf155": 3.66, "O125–Hf162": 3.7, "Hf151–O192": 3.67, "Hf160–O217": 2.99}}]}}, {"charge": "+3", "formation_energy_eV": {"HSE06": -5.45, "HISS": -7.17, "r²SCAN": -2.43}, "in_HSE06": {"net_spin_moment_mu_B": 1, "atoms": [{"atom": "C261", "bonds_angstrom": {"O125": 1.271, "O192": 1.367, "O230": 1.375, "In32": 2.422}, "bond_angles_degrees": [91.1, 106.3, 109.0, 109.6, 118.3, 118.5], "iao_charge": 0.51}, {"atom": "Ga6", "bonds_angstrom": {"O118": 1.863, "O234": 1.894, "O203": 1.923, "O75": 1.962, "O240": 2.154}, "iao_charge": 1.1, "iao_charge_in_the_clean_stack": 1.07}, {"atom": "O93", "bonds_angstrom": {"In32": 2.073, "In37": 2.108, "In24": 2.117}, "bond_angles_degrees": [101.7, 101.9, 136.6], "iao_charge": -0.85, "iao_charge_in_the_clean_stack": -0.83}, {"atom": "Ga14", "bonds_angstrom": {"O188": 1.848, "O185": 1.872, "O236": 1.992, "O124": 2.022, "O121": 2.031}, "iao_charge": 1.08, "iao_charge_in_the_clean_stack": 1.1}, {"atom": "O115", "bonds_angstrom": {"Ga4": 1.824, "Ga30": 1.896, "In34": 2.121}, "bond_angles_degrees": [112.6, 113.7, 129.6], "iao_charge": -0.8, "iao_charge_in_the_clean_stack": -0.78}, {"atom": "In32", "bonds_angstrom": {"O93": 2.073, "O231": 2.19, "O70": 2.234, "O233": 2.307, "O75": 2.33, "C261": 2.422}, "iao_charge": 1.08, "iao_charge_in_the_clean_stack": 1.19}, {"atom": "O192", "bonds_angstrom": {"C261": 1.367, "Hf152": 2.161, "Hf155": 2.209}, "bond_angles_degrees": [93.0, 127.6, 136.8], "iao_charge": -0.56, "iao_charge_in_the_clean_stack": -0.81}, {"atom": "O230", "bonds_angstrom": {"C261": 1.375, "Zn50": 2.095, "Hf155": 2.257}, "bond_angles_degrees": [90.8, 116.3, 126.4], "iao_charge": -0.7, "iao_charge_in_the_clean_stack": -1.03}], "new_bonds_angstrom": {"Ga14–O121": 2.03, "In32–C261": 2.42, "Zn49–O215": 2.14, "Zn52–O124": 2.07, "Zn52–O220": 2.11, "Zn53–O99": 2.13, "Zn54–O96": 2.19, "O106–Hf162": 2.02, "O125–Hf151": 2.18, "O125–C261": 1.27, "Hf151–O205": 2.12, "Hf155–O244": 2.21, "O192–C261": 1.37, "O230–C261": 1.38}, "broken_bonds_angstrom": {"Ga6–O93": 2.82, "Ga14–O115": 2.9, "In32–O192": 2.8, "In32–O230": 3.1, "In39–O125": 3.51, "Zn44–O230": 4.29, "Zn49–O98": 3.37, "Zn50–O125": 4.05, "Zn52–O96": 2.9, "Zn54–O103": 2.92, "O99–Hf162": 3.18, "O106–Hf151": 3.62, "O125–Hf155": 3.53, "O125–Hf162": 3.78, "Hf151–O192": 3.55, "Hf160–O217": 3.0}, "largest_move_of_a_host_atom_angstrom": {"within 5 Å": 2.61, "beyond": 0.96}, "hirshfeld_spins": {"C261": 0.23, "In32": 0.2, "O125": 0.15, "O192": 0.11}, "hyperfine_couplings_MHz": [{"atom": "In32", "isotope": "In-115", "isotropic": 3045.9, "principal_values": [2976.0, 2977.7, 3184.1]}, {"atom": "C261", "isotope": "C-13", "isotropic": 101.1, "principal_values": [71.9, 73.0, 158.2]}, {"atom": "O125", "isotope": "O-17", "isotropic": -45.5, "principal_values": [-100.2, -18.3, -18.0]}, {"atom": "O192", "isotope": "O-17", "isotropic": -43.4, "principal_values": [-82.0, -24.2, -24.0]}], "localised_orbitals": [{"eV": 1.12, "spin": "up", "filling": 1.0, "share_on_the_near_atoms": 0.91, "largest_shares": {"C261": 0.24, "O125": 0.15, "In32": 0.15, "O192": 0.11}}, {"eV": 2.91, "spin": "down", "filling": 0.0, "share_on_the_near_atoms": 0.64, "largest_shares": {"In32": 0.17, "C261": 0.12, "O125": 0.07, "O70": 0.06}}], "included_correction_for_periodic_images_eV": 0.38, "near_atoms_angstrom": {"O61": [-0.74, 0.76, 0.35], "O207": [0.44, -1.61, -1.17], "Ga27": [0.01, 0.57, 2.07], "Hf150": [-0.37, 1.61, -1.41], "O75": [-0.34, -1.33, 1.87], "Ga31": [0.22, -2.43, 0.47], "O108": [1.54, 1.16, -1.96], "O125": [-2.38, -0.94, -1.03], "Hf149": [2.25, -0.66, -1.54], "O238": [2.75, -0.7, 0.47], "O81": [1.66, 1.39, 2.01], "O100": [-0.95, 0.32, -2.92], "In39": [-2.54, 1.77, 1.18], "Hf151": [-1.16, -1.68, -2.68], "O74": [0.63, 3.29, -0.7], "O181": [-0.92, 2.31, 2.43], "O225": [-2.0, 2.83, -0.49], "C261": [-3.36, -1.34, -0.33], "In32": [-2.58, -1.96, 1.88], "O233": [-1.32, -3.51, 0.72], "O240": [-0.27, 0.0, 3.96], "O70": [-3.21, 0.13, 2.34], "Ga6": [0.4, -2.01, 3.56], "O234": [2.18, -1.42, 3.24], "O230": [-4.42, -0.48, -0.14], "O192": [-3.85, -2.6, -0.54], "O203": [0.25, -3.8, 2.88], "O93": [-2.39, -2.11, 3.94], "In37": [-2.34, -0.08, 4.51], "Hf152": [-2.72, -4.45, -0.64], "Zn50": [-5.14, 0.21, 1.7], "Hf155": [5.21, -1.86, -1.3], "O231": [-3.78, -3.78, 2.16], "O118": [0.18, -2.45, 5.35], "O124": [-4.45, 0.08, 4.88], "In24": [-3.58, -3.8, 4.37], "O236": [4.17, -0.5, 5.44], "Ga4": [-1.98, 2.73, 6.7], "O115": [-3.2, 1.69, 7.58], "Ga30": [-2.54, -0.03, 8.04], "Ga14": [-5.33, -0.07, 6.69], "O185": [-4.01, -1.07, 7.55], "O188": [4.93, 1.52, 7.26], "O121": [4.55, -1.21, 7.94], "In34": [-4.75, 2.83, 8.47]}}, "change of HSE06's formation energy in a cell of twice the area, eV": 0.49}, {"charge": "+2", "formation_energy_eV": {"HSE06": -3.65, "HISS": -4.87, "r²SCAN": -1.54}, "in_HSE06": {"net_spin_moment_mu_B": 0, "atoms": [{"atom": "C261", "bonds_angstrom": {"O125": 1.321, "O192": 1.432, "O230": 1.446, "In32": 2.168}, "bond_angles_degrees": [100.2, 103.8, 110.1, 110.7, 112.0, 118.5], "iao_charge": 0.35}, {"atom": "Ga6", "bonds_angstrom": {"O118": 1.869, "O234": 1.889, "O203": 1.914, "O75": 1.946, "O240": 2.167}, "iao_charge": 1.1, "iao_charge_in_the_clean_stack": 1.07}, {"atom": "O93", "bonds_angstrom": {"In32": 2.049, "In24": 2.11, "In37": 2.126}, "bond_angles_degrees": [102.1, 105.6, 137.2], "iao_charge": -0.84, "iao_charge_in_the_clean_stack": -0.83}, {"atom": "Ga14", "bonds_angstrom": {"O188": 1.851, "O185": 1.877, "O124": 1.98, "O236": 1.998, "O121": 2.04}, "iao_charge": 1.08, "iao_charge_in_the_clean_stack": 1.1}, {"atom": "O115", "bonds_angstrom": {"Ga4": 1.827, "Ga30": 1.889, "In34": 2.116}, "bond_angles_degrees": [113.4, 114.1, 129.2], "iao_charge": -0.8, "iao_charge_in_the_clean_stack": -0.78}, {"atom": "In32", "bonds_angstrom": {"O93": 2.049, "C261": 2.168, "O75": 2.362, "O70": 2.389, "O231": 2.392, "O233": 2.402}, "iao_charge": 0.99, "iao_charge_in_the_clean_stack": 1.19}, {"atom": "O192", "bonds_angstrom": {"C261": 1.432, "Hf152": 2.115, "Hf155": 2.145}, "bond_angles_degrees": [96.3, 121.9, 140.2], "iao_charge": -0.6, "iao_charge_in_the_clean_stack": -0.81}, {"atom": "O230", "bonds_angstrom": {"C261": 1.446, "Zn50": 2.027, "Hf155": 2.196}, "bond_angles_degrees": [93.7, 117.0, 120.7], "iao_charge": -0.74, "iao_charge_in_the_clean_stack": -1.03}], "new_bonds_angstrom": {"Ga14–O121": 2.04, "In32–C261": 2.17, "Ga35–O186": 2.28, "Zn49–O215": 2.15, "Zn52–O220": 2.16, "Zn53–O99": 2.12, "Zn54–O96": 2.18, "O106–Hf162": 2.01, "O125–Hf151": 2.05, "O125–C261": 1.32, "Hf151–O205": 2.19, "Hf155–O244": 2.28, "O192–C261": 1.43, "O230–C261": 1.45}, "broken_bonds_angstrom": {"Ga6–O93": 2.9, "Ga14–O115": 2.93, "In32–O192": 2.8, "In32–O230": 3.02, "In39–O125": 3.63, "Zn44–O230": 4.27, "Zn49–O98": 3.36, "Zn50–O125": 4.03, "Zn52–O96": 2.81, "Zn54–O103": 2.93, "O99–Hf162": 3.19, "O106–Hf151": 3.58, "O125–Hf155": 3.42, "O125–Hf162": 3.77, "Hf151–O192": 3.5, "Hf160–O217": 2.97}, "largest_move_of_a_host_atom_angstrom": {"within 5 Å": 2.64, "beyond": 0.95}, "localised_orbitals": [{"eV": 0.76, "spin": "both", "filling": 1.0, "share_on_the_near_atoms": 0.91, "largest_shares": {"C261": 0.22, "O125": 0.18, "In32": 0.14, "O192": 0.1}}], "included_correction_for_periodic_images_eV": 0.13, "near_atoms_angstrom": {"O61": [-0.75, 0.76, 0.35], "O207": [0.45, -1.61, -1.18], "Ga27": [0.01, 0.58, 2.05], "Hf150": [-0.37, 1.6, -1.41], "O75": [-0.31, -1.33, 1.87], "Ga31": [0.23, -2.43, 0.47], "O108": [1.55, 1.15, -1.98], "O125": [-2.4, -1.02, -1.06], "Hf149": [2.28, -0.67, -1.53], "O238": [2.74, -0.69, 0.48], "O81": [1.66, 1.39, 2.01], "O100": [-0.94, 0.32, -2.93], "Hf151": [-1.22, -1.67, -2.6], "In39": [-2.56, 1.83, 1.19], "O74": [0.64, 3.28, -0.69], "O181": [-0.91, 2.33, 2.42], "O225": [-1.99, 2.82, -0.51], "C261": [-3.29, -1.41, -0.16], "In32": [-2.6, -1.9, 1.83], "O233": [-1.26, -3.55, 0.7], "O240": [-0.28, 0.01, 3.95], "Ga6": [0.43, -2.0, 3.54], "O70": [-3.28, 0.3, 2.45], "O234": [2.21, -1.42, 3.25], "O230": [-4.42, -0.51, -0.13], "O192": [-3.86, -2.66, -0.55], "O203": [0.29, -3.79, 2.88], "O93": [-2.45, -2.09, 3.87], "In37": [-2.36, -0.06, 4.49], "Hf152": [-2.72, -4.44, -0.62], "Zn50": [-5.16, 0.18, 1.63], "Hf155": [5.29, -1.86, -1.29], "O118": [0.16, -2.45, 5.34], "O231": [-3.78, -3.96, 2.15], "O124": [-4.46, 0.07, 4.91], "In24": [-3.57, -3.81, 4.36], "O236": [4.16, -0.5, 5.43], "Ga4": [-1.99, 2.74, 6.67], "O115": [-3.19, 1.71, 7.59], "Ga30": [-2.55, -0.01, 8.04], "Ga14": [-5.34, -0.07, 6.68], "O185": [-4.02, -1.06, 7.58], "O188": [4.92, 1.52, 7.27], "O121": [4.53, -1.21, 7.93], "In34": [-4.75, 2.83, 8.47]}}, "change of HSE06's formation energy in a cell of twice the area, eV": 0.55, "higher_forms_without_the_electronic_search": {"HSE06": [{"eV_higher": 0.12, "net_spin_moment_mu_B": 0, "new_bonds_angstrom": {"Ga14–O121": 1.99, "In32–C261": 2.25, "Ga35–O186": 2.2, "Ga36–O102": 2.17, "In39–O204": 2.32, "Zn49–O215": 2.13, "Zn52–O70": 2.15, "Zn52–O220": 2.13, "Zn54–O96": 2.1, "O61–C261": 1.3, "O106–Hf162": 2.14, "O125–Hf151": 2.15, "O125–C261": 1.24, "Hf151–O205": 2.08, "Hf162–O230": 2.21}, "broken_bonds_angstrom": {"Ga6–O93": 3.02, "Ga14–O115": 3.06, "Ga27–O61": 2.45, "In32–O70": 2.8, "In32–O75": 2.65, "In32–O230": 3.33, "In39–O125": 3.82, "Ga40–O123": 2.66, "Zn44–O230": 4.69, "Zn49–O98": 3.21, "Zn50–O125": 4.38, "Zn52–O96": 2.93, "Zn54–O103": 3.03, "Zn59–O121": 2.57, "O106–Hf151": 3.72, "O125–Hf162": 3.91, "Hf151–O192": 4.1}}], "r²SCAN": [{"eV_higher": 0.08, "net_spin_moment_mu_B": 0, "new_bonds_angstrom": {"Ga14–O121": 2.04, "In32–C261": 2.18, "Ga35–O186": 2.27, "Zn49–O215": 2.15, "Zn52–O220": 2.17, "Zn53–O99": 2.13, "Zn54–O96": 2.18, "O106–Hf162": 2.01, "O125–Hf151": 2.06, "O125–C261": 1.32, "Hf151–O205": 2.18, "Hf155–O244": 2.28, "Hf162–O230": 2.8, "Hf166–O221": 2.29, "O192–C261": 1.45, "O230–C261": 1.47}, "broken_bonds_angstrom": {"Ga6–O93": 2.86, "Ga14–O115": 2.91, "In32–O192": 2.81, "In32–O230": 3.05, "In39–O125": 3.6, "Zn44–O230": 4.29, "Zn49–O98": 3.35, "Zn50–O125": 4.03, "Zn52–O96": 2.78, "Zn54–O103": 2.94, "O99–Hf162": 3.14, "O106–Hf151": 3.59, "O125–Hf155": 3.43, "O125–Hf162": 3.75, "Hf151–O192": 3.51, "Hf160–O217": 2.94}}, {"eV_higher": 0.19, "net_spin_moment_mu_B": 0, "new_bonds_angstrom": {"Ga14–O121": 2.04, "In32–O233": 2.3, "In32–C261": 2.19, "Ga35–O186": 2.1, "Zn49–O215": 2.16, "Zn52–O220": 2.12, "Zn53–O99": 2.15, "Zn54–O96": 2.18, "O106–Hf162": 2.03, "O125–Hf151": 2.18, "O125–C261": 1.24, "Hf151–O205": 2.09, "Hf155–O244": 2.37, "Hf162–O230": 2.65, "Hf166–O221": 2.33, "O230–C261": 1.35}, "broken_bonds_angstrom": {"Ga6–O93": 2.87, "Ga14–O115": 2.91, "In32–O192": 2.72, "In32–O230": 3.04, "In39–O125": 3.65, "Zn44–O230": 4.47, "Zn49–O98": 3.32, "Zn50–O125": 4.12, "Zn52–O96": 2.88, "Zn54–O103": 2.97, "O99–Hf162": 3.06, "O106–Hf151": 3.65, "O125–Hf155": 3.32, "O125–Hf162": 3.64, "Hf151–O192": 3.98, "Hf160–O217": 2.97}}, {"eV_higher": 0.25, "net_spin_moment_mu_B": 0, "new_bonds_angstrom": {"Ga14–O121": 2.04, "In32–C261": 2.16, "Ga35–O186": 2.29, "Zn49–O215": 2.16, "Zn52–O220": 2.2, "Zn53–O99": 2.19, "Zn54–O96": 2.11, "O106–Hf162": 2.05, "O125–Hf151": 2.16, "O125–C261": 1.23, "Hf151–O205": 2.1, "Hf155–O244": 2.38, "Hf162–O230": 2.26, "Hf166–O221": 2.37, "O192–C261": 1.33}, "broken_bonds_angstrom": {"Ga6–O93": 2.85, "Ga14–O115": 2.91, "In32–O192": 2.85, "In32–O230": 3.54, "In39–O125": 3.61, "Zn44–O230": 4.59, "Zn49–O98": 3.3, "Zn50–O125": 4.21, "Zn52–O96": 2.77, "Zn54–O103": 2.96, "O99–Hf162": 2.95, "O106–Hf151": 3.66, "O125–Hf155": 3.5, "O125–Hf162": 3.86, "Hf151–O192": 3.58, "Hf160–O217": 2.94}}, {"eV_higher": 0.62, "net_spin_moment_mu_B": 0, "new_bonds_angstrom": {"Ga7–O181": 1.99, "Ga10–O231": 2.12, "Ga27–C261": 2.04, "Ga31–O203": 2.0, "In39–O204": 2.23, "O61–Hf151": 2.5, "O61–C261": 1.36, "O75–C261": 1.43, "O207–C261": 1.43}, "broken_bonds_angstrom": {"Ga6–O75": 2.43, "Ga7–O224": 2.84, "Ga27–O61": 2.97, "Ga27–O75": 2.57, "In39–O61": 3.13, "In39–O181": 2.93, "Ga40–O123": 2.87, "Zn44–O231": 2.64, "Hf151–O207": 3.58}}, {"eV_higher": 0.69, "net_spin_moment_mu_B": 0, "new_bonds_angstrom": {"In32–O233": 2.29, "Zn43–O245": 2.14, "Zn50–O102": 2.11, "Zn50–C261": 1.94, "Zn52–O220": 1.98, "O125–C261": 1.33, "O230–C261": 1.25}, "broken_bonds_angstrom": {"Ga7–O107": 2.65, "Ga13–O231": 2.8, "In32–O230": 2.6, "Zn43–O133": 3.48, "Zn43–O181": 2.96, "Zn44–O230": 2.96, "Zn50–O70": 3.12, "Zn50–O103": 2.59, "Zn50–O125": 2.79, "Zn50–O230": 2.86, "Zn52–O96": 3.63, "O67–Hf145": 3.26, "O125–Hf155": 2.92}}, {"eV_higher": 0.82, "net_spin_moment_mu_B": 0, "new_bonds_angstrom": {"Zn49–O215": 2.21, "Zn52–O220": 2.13, "O106–Hf162": 2.43, "O106–C261": 1.31, "O125–C261": 1.3, "Hf151–C261": 2.28, "Hf166–O221": 2.49}, "broken_bonds_angstrom": {"In39–O125": 2.63, "Zn44–O230": 2.89, "Zn49–O98": 3.1, "Zn50–O125": 3.18, "Zn52–O96": 2.81, "O106–Hf151": 3.06}}, {"eV_higher": 1.02, "net_spin_moment_mu_B": 0, "new_bonds_angstrom": {"In39–O204": 2.44, "Zn50–C261": 1.91, "Zn52–O220": 2.08, "O70–C261": 1.44, "O125–C261": 1.45, "O230–C261": 1.37}, "broken_bonds_angstrom": {"In37–O70": 2.6, "Zn44–O230": 2.69, "Zn50–O70": 2.81, "Zn50–O125": 2.78, "Zn50–O230": 2.75, "Zn52–O96": 3.38}}, {"eV_higher": 1.21, "net_spin_moment_mu_B": 0, "new_bonds_angstrom": {"Ga31–O203": 2.02, "In39–O204": 2.41, "O61–C261": 1.3, "Hf151–C261": 2.36, "O207–C261": 1.3}, "broken_bonds_angstrom": {"Ga27–O61": 2.43, "In39–O61": 3.18, "Ga40–O123": 2.8, "Hf151–O207": 3.25}}, {"eV_higher": 1.43, "net_spin_moment_mu_B": 0, "new_bonds_angstrom": {"In32–C261": 2.25, "Ga36–O102": 2.25, "In39–O204": 2.29, "Zn52–O70": 2.15, "O61–Hf151": 2.36, "O61–C261": 1.27, "O125–C261": 1.3, "Hf150–O207": 2.4}, "broken_bonds_angstrom": {"Ga13–O107": 2.45, "Ga27–O61": 3.72, "In32–O70": 2.84, "In32–O192": 2.65, "In39–O61": 3.16, "In39–O125": 2.56, "Zn50–O125": 2.41, "Hf151–O207": 3.05}}, {"eV_higher": 1.48, "net_spin_moment_mu_B": 0, "new_bonds_angstrom": {"In32–O233": 2.12, "In32–C261": 2.09, "Zn52–O220": 2.14, "Zn54–O96": 2.19, "O70–C261": 1.29, "O230–C261": 1.26}, "broken_bonds_angstrom": {"In32–O70": 2.96, "In32–O230": 2.92, "In37–O70": 2.58, "Zn44–O230": 3.0, "Zn52–O96": 3.18, "Zn54–O234": 2.37, "O67–Hf145": 3.13, "O125–Hf155": 3.18}}]}}, {"charge": "+1", "formation_energy_eV": {"HSE06": 0.68, "HISS": 0.15, "r²SCAN": 1.62}, "in_HSE06": {"net_spin_moment_mu_B": 1, "atoms": [{"atom": "C261", "bonds_angstrom": {"O61": 1.355, "O207": 1.378, "Ga27": 2.05}, "bond_angles_degrees": [111.0, 115.8, 121.0], "iao_charge": 0.04}, {"atom": "Ga27", "bonds_angstrom": {"O181": 1.903, "O81": 1.916, "O240": 2.029, "C261": 2.05, "O75": 2.25}, "iao_charge": 0.91, "iao_charge_in_the_clean_stack": 1.04}, {"atom": "O61", "bonds_angstrom": {"C261": 1.355, "Hf150": 2.183, "Hf151": 2.416}, "bond_angles_degrees": [79.2, 99.3, 125.0], "iao_charge": -0.55, "iao_charge_in_the_clean_stack": -0.79}, {"atom": "In39", "bonds_angstrom": {"O225": 2.094, "O102": 2.098, "O70": 2.17, "O125": 2.238, "O181": 2.39, "O204": 2.476}, "iao_charge": 1.18, "iao_charge_in_the_clean_stack": 1.18}, {"atom": "Ga40", "bonds_angstrom": {"O68": 1.797, "O134": 1.842, "O77": 1.874, "O122": 1.97}, "bond_angles_degrees": [89.7, 96.3, 105.4, 108.4, 127.5, 127.8], "iao_charge": 1.1, "iao_charge_in_the_clean_stack": 1.1}, {"atom": "O123", "bonds_angstrom": {"Ga16": 1.8, "Ga22": 1.837, "In38": 2.38}, "bond_angles_degrees": [97.6, 123.4, 138.4], "iao_charge": -0.8, "iao_charge_in_the_clean_stack": -0.78}, {"atom": "Hf151", "bonds_angstrom": {"O200": 1.984, "O106": 2.019, "O100": 2.029, "O111": 2.103, "O192": 2.272, "O61": 2.416}, "iao_charge": 1.57, "iao_charge_in_the_clean_stack": 1.57}, {"atom": "O207", "bonds_angstrom": {"C261": 1.378, "Ga31": 1.962, "Hf149": 2.29}, "bond_angles_degrees": [107.3, 115.6, 127.2], "iao_charge": -0.56, "iao_charge_in_the_clean_stack": -0.82}], "new_bonds_angstrom": {"Ga27–C261": 2.05, "Ga31–O203": 2.11, "In39–O204": 2.48, "O61–Hf151": 2.42, "O61–C261": 1.35, "O207–C261": 1.38}, "broken_bonds_angstrom": {"Ga27–O61": 2.91, "In39–O61": 2.93, "Ga40–O123": 2.64, "Hf151–O207": 3.33}, "largest_move_of_a_host_atom_angstrom": {"within 5 Å": 1.14, "beyond": 0.44}, "hirshfeld_spins": {"C261": 0.42, "O61": 0.14, "Hf150": 0.13, "O207": 0.08}, "hyperfine_couplings_MHz": [{"atom": "Ga27", "isotope": "Ga-69", "isotropic": 476.3, "principal_values": [459.1, 462.2, 507.7]}, {"atom": "C261", "isotope": "C-13", "isotropic": 66.7, "principal_values": [6.0, 8.2, 185.8]}, {"atom": "O61", "isotope": "O-17", "isotropic": -9.3, "principal_values": [-54.3, 12.0, 14.4]}, {"atom": "O75", "isotope": "O-17", "isotropic": -25.5, "principal_values": [-43.5, -16.5, -16.3]}], "localised_orbitals": [{"eV": 1.64, "spin": "up", "filling": 1.0, "share_on_the_near_atoms": 0.92, "largest_shares": {"C261": 0.41, "O61": 0.15, "O207": 0.09, "Hf150": 0.08}}, {"eV": 4.05, "spin": "down", "filling": 0.0, "share_on_the_near_atoms": 0.87, "largest_shares": {"C261": 0.37, "Hf150": 0.12, "O61": 0.1, "Ga27": 0.07}}], "included_correction_for_periodic_images_eV": 0.07, "near_atoms_angstrom": {"C261": [-0.06, -0.13, 0.01], "O61": [-1.29, -0.1, -0.56], "O207": [0.65, -1.23, -0.41], "Ga27": [0.04, 0.53, 1.95], "Hf150": [-0.28, 1.48, -1.68], "O75": [-0.86, -1.53, 1.83], "Ga31": [0.35, -2.65, 0.92], "O108": [1.64, 0.95, -2.18], "O81": [1.76, 1.38, 2.03], "O181": [-0.99, 2.12, 2.05], "Hf149": [2.58, -0.8, -1.55], "O225": [-1.75, 2.6, -0.6], "O100": [-1.02, 0.14, -3.11], "O74": [0.8, 3.08, -0.76], "O238": [3.22, -0.71, 0.47], "Hf151": [-2.0, -1.49, -2.41], "In39": [-3.03, 1.8, 0.84], "O240": [-0.35, 0.03, 3.87], "O192": [-3.05, -2.42, -0.62], "O70": [-3.32, 0.21, 2.29], "O111": [-1.22, -3.43, -2.18], "O125": [-4.42, 0.42, -0.25], "O106": [-3.92, -0.92, -2.64], "O102": [-3.55, 3.03, 2.46], "O200": [-2.34, -2.22, -4.22], "O204": [-4.35, 3.04, -0.85], "In38": [2.02, -4.99, 2.31], "O134": [3.71, -3.6, 2.77], "Ga22": [1.82, 4.26, 4.98], "O123": [1.69, -4.93, 4.67], "Ga16": [1.2, -3.74, 5.93], "Ga40": [4.06, -3.76, 4.57], "O122": [3.01, -3.03, 6.07], "O77": [-5.34, -2.79, 4.56], "O68": [4.31, -5.28, 5.51]}}, "change of HSE06's formation energy in a cell of twice the area, eV": -0.02, "higher_forms_without_the_electronic_search": {"HSE06": [{"eV_higher": 0.13, "net_spin_moment_mu_B": 1, "new_bonds_angstrom": {"Ga31–O203": 2.09, "In39–O204": 2.46, "O61–C261": 1.38, "Hf151–C261": 2.39, "O207–C261": 1.36}, "broken_bonds_angstrom": {"In39–O61": 3.03, "Ga40–O123": 2.69, "Hf151–O207": 3.27}}], "r²SCAN": [{"eV_higher": 0.12, "net_spin_moment_mu_B": 1, "new_bonds_angstrom": {"Ga31–O203": 2.09, "In39–O204": 2.42, "O61–C261": 1.4, "Hf151–C261": 2.38, "O207–C261": 1.37}, "broken_bonds_angstrom": {"In39–O61": 3.03, "Ga40–O123": 2.74, "Hf151–O207": 3.29}}, {"eV_higher": 0.9, "net_spin_moment_mu_B": 1, "new_bonds_angstrom": {"In39–C261": 2.23, "Zn50–C261": 2.16, "O125–C261": 1.21}, "broken_bonds_angstrom": {"In39–O125": 2.95, "Zn44–O230": 2.64, "Zn50–O125": 3.08}}]}}, {"charge": "0", "formation_energy_eV": {"HSE06": 3.71, "HISS": 3.72, "r²SCAN": 3.79}, "in_HSE06": {"net_spin_moment_mu_B": 0, "atoms": [{"atom": "C261", "bonds_angstrom": {"O61": 1.445, "O207": 1.448, "Ga27": 1.999, "Hf150": 2.178}, "bond_angles_degrees": [69.3, 106.0, 111.0, 111.2, 121.6, 123.3], "iao_charge": -0.17}, {"atom": "Ga6", "bonds_angstrom": {"O118": 1.846, "O75": 1.898, "O234": 1.903, "O203": 1.971, "O240": 2.095}, "iao_charge": 1.08, "iao_charge_in_the_clean_stack": 1.07}, {"atom": "O93", "bonds_angstrom": {"In24": 2.09, "In37": 2.135, "In32": 2.237}, "bond_angles_degrees": [96.3, 98.3, 145.0], "iao_charge": -0.88, "iao_charge_in_the_clean_stack": -0.83}, {"atom": "Ga27", "bonds_angstrom": {"O181": 1.919, "O81": 1.927, "C261": 1.999, "O240": 2.048}, "bond_angles_degrees": [92.0, 95.5, 103.2, 103.5, 105.4, 146.4], "iao_charge": 0.86, "iao_charge_in_the_clean_stack": 1.04}, {"atom": "O61", "bonds_angstrom": {"C261": 1.445, "Hf150": 2.146, "Hf151": 2.445}, "bond_angles_degrees": [71.7, 97.2, 119.3], "iao_charge": -0.6, "iao_charge_in_the_clean_stack": -0.79}, {"atom": "O75", "bonds_angstrom": {"Ga31": 1.858, "Ga6": 1.898, "In32": 2.082}, "bond_angles_degrees": [99.5, 117.7, 122.6], "iao_charge": -0.77, "iao_charge_in_the_clean_stack": -0.74}, {"atom": "In39", "bonds_angstrom": {"O225": 2.082, "O102": 2.124, "O70": 2.131, "O125": 2.239, "O181": 2.344}, "iao_charge": 1.18, "iao_charge_in_the_clean_stack": 1.18}, {"atom": "Hf151", "bonds_angstrom": {"O200": 2.007, "O100": 2.027, "O106": 2.029, "O111": 2.102, "O192": 2.261, "O61": 2.445}, "iao_charge": 1.58, "iao_charge_in_the_clean_stack": 1.57}], "new_bonds_angstrom": {"Ga27–C261": 2.0, "O61–Hf151": 2.44, "O61–C261": 1.45, "Hf150–C261": 2.18, "O207–C261": 1.45}, "broken_bonds_angstrom": {"Ga6–O93": 2.54, "Ga27–O61": 2.86, "Ga27–O75": 2.4, "In39–O61": 2.65, "Hf151–O207": 3.18}, "largest_move_of_a_host_atom_angstrom": {"within 5 Å": 1.05, "beyond": 0.32}, "localised_orbitals": [{"eV": 2.04, "spin": "both", "filling": 1.0, "share_on_the_near_atoms": 0.91, "largest_shares": {"C261": 0.41, "O61": 0.12, "Hf150": 0.1, "Ga27": 0.08}}], "included_correction_for_periodic_images_eV": 0.0, "near_atoms_angstrom": {"C261": [0.0, 0.0, 0.0], "O61": [-1.37, 0.0, -0.47], "O207": [0.6, -1.22, -0.49], "Ga27": [0.09, 0.51, 1.93], "Hf150": [-0.26, 1.45, -1.61], "O75": [-0.84, -1.71, 1.87], "Ga31": [0.31, -2.62, 0.74], "O108": [1.67, 1.02, -2.25], "Hf149": [2.53, -0.74, -1.55], "O81": [1.8, 1.38, 2.08], "O181": [-0.95, 2.11, 2.08], "O100": [-0.98, 0.15, -3.09], "O225": [-1.77, 2.65, -0.61], "O238": [3.15, -0.7, 0.48], "O74": [0.79, 3.12, -0.79], "Hf151": [-1.98, -1.45, -2.35], "In39": [-2.9, 1.69, 0.85], "O234": [1.69, -1.45, 2.99], "O240": [-0.34, -0.04, 3.86], "In32": [-2.91, -1.91, 1.76], "O192": [-3.04, -2.41, -0.6], "O70": [-3.29, 0.18, 2.3], "Ga6": [-0.01, -2.08, 3.54], "O111": [-1.2, -3.4, -2.14], "O125": [-4.42, 0.46, -0.24], "O203": [0.28, -3.88, 2.79], "O106": [-3.91, -0.89, -2.62], "In37": [-2.45, 0.07, 4.3], "O93": [-2.51, -2.03, 3.96], "O102": [-3.54, 2.99, 2.41], "O200": [-2.33, -2.18, -4.18], "O118": [0.04, -2.51, 5.33], "In24": [-3.55, -3.8, 4.35]}}, "change of HSE06's formation energy in a cell of twice the area, eV": -0.06, "higher_forms_without_the_electronic_search": {"HSE06": [{"eV_higher": 0.11, "net_spin_moment_mu_B": 0, "new_bonds_angstrom": {"Ga31–C261": 1.96, "O61–C261": 1.5, "O108–Hf148": 2.63, "Hf150–O207": 2.14, "Hf151–C261": 2.37, "O207–C261": 1.4}, "broken_bonds_angstrom": {"Ga6–O93": 2.6, "Ga31–O207": 2.77, "In39–O61": 2.75, "Hf151–O207": 2.91}}], "r²SCAN": [{"eV_higher": 0.11, "net_spin_moment_mu_B": 0, "new_bonds_angstrom": {"Ga31–C261": 1.96, "O61–C261": 1.53, "O108–Hf148": 2.59, "Hf150–O207": 2.15, "Hf151–C261": 2.36, "O207–C261": 1.4}, "broken_bonds_angstrom": {"Ga31–O207": 2.79, "In39–O61": 2.74, "Hf151–O207": 2.9}}, {"eV_higher": 0.31, "net_spin_moment_mu_B": 0, "new_bonds_angstrom": {"In32–C261": 2.42, "In39–O204": 2.27, "O61–C261": 1.28, "Hf151–C261": 2.55}, "broken_bonds_angstrom": {"In32–O75": 2.64, "In39–O61": 2.93, "In39–O181": 2.86}}, {"eV_higher": 0.6, "net_spin_moment_mu_B": 0, "new_bonds_angstrom": {"Ga31–O203": 2.13, "In39–O204": 2.43, "O61–C261": 1.42, "Hf151–C261": 2.32, "O207–C261": 1.4}, "broken_bonds_angstrom": {"In39–O61": 2.93, "Ga40–O123": 2.73, "Hf151–O207": 3.28}}, {"eV_higher": 0.7, "net_spin_moment_mu_B": 0, "new_bonds_angstrom": {"In39–C261": 2.13, "Zn50–C261": 1.96, "O125–C261": 1.28}, "broken_bonds_angstrom": {"In39–O125": 2.94, "Zn50–O70": 2.57, "Zn50–O125": 2.82}}]}}], "charges_tried_and_not_held": {"r²SCAN": {"−1": "an electron lay in the stack's own empty states, wholly or in part"}}, "agreement_of_the_functionals": {"formation_energies_of_one_sign": "5 of 5"}, "run_times": ["r²SCAN relaxation in our DFT code (260 atoms): 227 s on 16 vCPUs (AMD EPYC).", "search of the defect's forms with the learned potential PET-MAD, 2 runs (261 atoms): 751 to 1,209 s each on 16 vCPUs (AMD EPYC).", "r²SCAN single point with a search for lower states in our DFT code (260 atoms): 201 s on 32 vCPUs (AMD EPYC).", "r²SCAN rough single points on the proposed forms in our DFT code, 8 runs (261 atoms): 254 to 338 s each on 16 vCPUs (AMD EPYC 9755, Intel Xeon 6975P-C).", "r²SCAN relaxation in our DFT code, 39 runs (260 to 261 atoms): 16 to 41 s each on one H100.", "relaxations with a learned potential, and not DFT, 10 runs (261 atoms): 10 to 23 s each on one shared H100.", "r²SCAN single point with a search for lower states in our DFT code, 8 runs (261 atoms): 19 to 26 s each on one H100.", "HSE06 relaxation in our DFT code (260 atoms): 405 s on 32 vCPUs (AMD EPYC).", "HSE06 single point with a search for lower states in our DFT code (260 atoms): 1,134 s on 32 vCPUs (AMD EPYC).", "HSE06 relaxation in our DFT code, 13 runs (261 to 521 atoms): 30 to 174 s each on one H100.", "HSE06 single point with a search for lower states in our DFT code, 10 runs (261 atoms): 56 to 114 s each on one H100.", "HISS single point with a search for lower states in our DFT code, 5 runs (261 atoms): 80 to 85 s each on one H100.", "HISS single point with a search for lower states in our DFT code (260 atoms): 1,857 s on 32 vCPUs (Intel Xeon).", "TASK single point with a search for lower states in our DFT code, 5 runs (261 atoms): 19 to 27 s each on one H100.", "TASK single point with a search for lower states in our DFT code (260 atoms): 219 s on 32 vCPUs (AMD EPYC).", "HSE06 relaxation in our DFT code (520 atoms): 54 s on one H200."]}